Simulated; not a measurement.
{"formula": "NaMgF3", "space_group": "Pnma", "property": "a first look at the mean thermal expansion and, from orthorhombic up, each axis's", "method": {"name": "quasi-harmonic phonons in a learned potential, starting from the crystal as relaxed in r²SCAN", "program": "the learned potential PET-OMat", "settings": {"potential": "PET-OMat"}, "run_in": "PET-OMat", "by_quantity": ["bulk modulus: PET-OMat, Reuss's bound at 300 K, on a structure that the potential relaxed and DFT didn't", "Grüneisen parameter: PET-OMat, quasi-harmonic to first order, on a structure that the potential relaxed and DFT didn't, at 300 K", "heat capacity: PET-OMat, quasi-harmonic to first order, at constant pressure, on a structure that the potential relaxed and DFT didn't, at 300 K", "linear thermal expansion: PET-OMat, quasi-harmonic to first order, on a structure that the potential relaxed and DFT didn't, at 300 K; a mean over directions"], "in_general": "The potential, not DFT, relaxes the crystal, whose phonons are calculated with it pulled and pushed. Grüneisen's relation gives the expansion, at the volume of 0 K. A potential's phonons can change erratically with strain. Which axis expands most is often wrong. The potential gives the forces and stresses. Our own scripts relax the crystal and take its compliance and force constants by finite differences, phonopy interpolates those, and the scripts sum over the modes.", "caveats": ["The phonons are on a dense mesh, with the crystal pulled and pushed a little. The axes are those of its cell in Pnma, with a = 5.57, b = 7.77 and c = 5.43 Å. The values along them are very unsure: the length of our pulls alone can part two equivalent directions by 10 × 10⁻⁶/K, as it did when hcp Zr was treated as orthorhombic. It leaves out electrons, spins, defects, melting and other changes of phase, and any anharmonicity beyond the modes' shift with strain.", "This first-order formula was chosen here over the full quasi-harmonic one because it matched measured expansions better, and this crystal may have been among those compared."]}, "structure": {"cell": {"a": 5.483, "b": 7.623, "c": 5.319}, "sites": [["Na", "4c", 0.0524, 0.25, 0.486], ["Mg", "4a", 0, 0, 0], ["F", "4c", 0.469, 0.25, 0.5951], ["F", "8d", 0.204, 0.5498, 0.7011]], "relaxed_in": "r²SCAN", "starting_structure": "a measured one from the Crystallography Open Database"}, "values": {"mean_linear_thermal_expansion_at_300_K_by_a_learned_potential_in_10⁻⁶/K": 25.8, "mean_linear_thermal_expansion_from_300_to_1000_K_by_a_learned_potential_in_10⁻⁶/K": null, "mean_Grüneisen_parameter_at_300_K_by_a_learned_potential": 1.66, "thermal_pressure_coefficient_at_300_K_by_a_learned_potential_in_MPa/K": 4.99, "Reuss_bulk_modulus_at_300_K_by_a_learned_potential_in_GPa": "60.8 (and 68.2 at 0 K without vibrations)", "heat_capacity_at_constant_pressure_at_300_K_by_a_learned_potential_in_J/(K·mol_of_atoms)": 22.4, "thermal_expansion_along_a_at_300_K_by_a_learned_potential_in_10⁻⁶/K": 16.3, "thermal_expansion_along_b_at_300_K_by_a_learned_potential_in_10⁻⁶/K": 18.9, "thermal_expansion_along_c_at_300_K_by_a_learned_potential_in_10⁻⁶/K": 42.3}, "notes_on_the_results": {"notes": ["Thermal expansion, quasi-harmonic to first order, in the learned potential PET-OMat, which learned PBE. The potential itself relaxed the crystal, to 11.74 Å³ per atom, and every value here is for that structure, which DFT didn't relax. The phonons are on a dense mesh, with the crystal pulled and pushed a little. The axes are those of its cell in Pnma, with a = 5.57, b = 7.77 and c = 5.43 Å. The values along them are very unsure: the length of our pulls alone can part two equivalent directions by 10 × 10⁻⁶/K, as it did when hcp Zr was treated as orthorhombic. It leaves out electrons, spins, defects, melting and other changes of phase, and any anharmonicity beyond the modes' shift with strain.", "At 300 K the mean linear coefficient is 25.8 × 10⁻⁶/K: 16.3 along a, 18.9 along b and 42.3 along c. The mean coefficient is 13.8 at 100 K, 22.6 at 200 K and 27.2 at 400 K. By 500 K its length along an axis has changed by over 1.7%, beyond which this first-order theory isn't trusted. At face value, and if the crystal stays solid, it gives an average of 28.2 from 300 to 1000 K, which isn't counted as a result. The modes and the stiffness are kept as at 0 K, so a real crystal's coefficient usually rises further when hot.", "At 300 K the coefficient is the mean Grüneisen parameter, 1.66, times the heat capacity, 3.01 J/(K cm³), over three times the bulk modulus, 64.4 GPa by Reuss's bound, all at the volume that zero-point motion gives at 0 K. The first two multiply to the thermal pressure coefficient, by which the pressure rises at fixed volume: 4.99 MPa/K.", "The lowest third of the modes, at 127 cm⁻¹ on average and with 51% of their kinetic energy on F, have a Grüneisen parameter of 1.90, and add 11.0 × 10⁻⁶/K to the mean coefficient. For the middle third (238 cm⁻¹, 68% on F) those are 1.68 and 9.0, and for the highest (407 cm⁻¹, 61% on F) 1.31 and 5.8.", "If the cell were held, the thermal pressure would grow by 4.49 along a, 4.31 along b and 6.02 along c, in MPa/K. The compliances that turn that into strain, at the volume of 0 K, are S₁₁ = 9.87, S₂₂ = 9.21, S₃₃ = 10.7, S₁₂ = −2.14, S₁₃ = −3.12 and S₂₃ = −1.86 per TPa.", "Zero-point motion changes the static crystal's volume by +1.49%, and warming to 300 K by a further +1.48%. That takes the bulk modulus from the static crystal's 68.2 GPa to 60.8. The heat capacity at 300 K is 21.6 J/(K·mol of atoms) at constant volume, and 22.4 at constant pressure."]}, "run_times": {"this_calculation": ["The learned potential PET-OMat, relaxation (20 atoms): 17 s on 4 vCPUs (AMD EPYC).", "The learned potential PET-OMat, relaxation, and quasi-harmonic phonons in supercells (20-atom unit cell): 6.5 min on 4 vCPUs (AMD EPYC).", "Together these used 27 vCPU-minutes."]}}